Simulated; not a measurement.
{"series": "Fluorite oxides with 2 La on cation sites and 1 anion vacancy, in a cell of 32 formula units, as a (001) film at -1% strain", "what_changes": "the host", "about": "These values are gathered from the members' own records, and the series may have further members that aren't given here. A pair of members is compared in the methods that have both. The methods disagree on it if two put it in opposite orders, each by more than any stated margin, and it's otherwise too close to tell if one is within that margin. Signs are counted likewise. A percentage is null where the mean size is within the margin. Agreement between methods doesn't show that they're right.", "quantities": [{"quantity": "the monoclinic (P2₁/c) phase's energy over that of the polar phase in the film's named orientation, in meV per formula unit", "methods_and_checks": ["DFT, from structures that the learned potential PET-MAD proposed. Each semilocal functional has its own relaxations, and any other method is a single point on those of r²SCAN+rVV10. A film is a bulk cell, strained from its own composition's stress-free polar phase. This phase takes its lowest orientation on that plane in r²SCAN+rVV10, while the polar one that it's set against isn't turned. The other methods mostly keep that orientation, which needn't be their lowest. The nearest checks against measurements follow, for r²SCAN+rVV10. The tetragonal phase's energy over the monoclinic's at 0 K, against the heats of that change in hot HfO2 and ZrO2: 28% too high on 2 values (mark 30%); the change is 98% off. This missed our marks. Whether the dopants with which one lab found a high remanent polarisation (Y, La, Sr, Ba, Nd, Sm and Er) favour polar over monoclinic HfO2, at 6.25%, more than those with a low one (Al, Ga, In, Mg, Co and Ni): 42 of 42 pairs go the right way. This met our marks. The order within either group wasn't tested. Which way HfO2's phases move with more Y, Sr, Ba, Mg or Ce, against experiment: 5 of 6 go the right way. This met our marks. The wrong one is Mg's."], "members": [{"member": "Hf0.5Zr0.5O2", "r²SCAN+rVV10": -5.2, "r²SCAN": -17.9, "PBEsol": -19.6, "LDA": -8.0, "HSE06": -24.0}, {"member": "HfO2", "r²SCAN+rVV10": -9.7, "r²SCAN": -23.2, "PBEsol": -23.9, "LDA": -13.1, "HSE06": -27.4}, {"member": "ZrO2", "r²SCAN+rVV10": -3.6, "r²SCAN": -15.8, "PBEsol": -18.0, "LDA": -5.4, "HSE06": -23.2}], "agreement": {"margin": 2.0, "all methods": {"on_each_member's_sign": {"agree": 3, "disagree": 0}, "on_each_pair's_order": {"agree": 2, "disagree": 0, "too_close_to_tell": 1}}, "r²SCAN against r²SCAN+rVV10": {"on_each_member's_sign": {"agree": 3, "disagree": 0}, "on_each_pair's_order": {"agree": 2, "disagree": 0, "too_close_to_tell": 1}, "mean_difference": -12.8, "mean_absolute_difference_as_percent_of_the_mean_size": 207.6, "mean_absolute_difference_in_changes_between_members_as_percent_of_their_mean_size": 21.3}, "PBEsol against r²SCAN+rVV10": {"on_each_member's_sign": {"agree": 3, "disagree": 0}, "on_each_pair's_order": {"agree": 2, "disagree": 0, "too_close_to_tell": 1}, "mean_difference": -14.3, "mean_absolute_difference_as_percent_of_the_mean_size": 232.4, "mean_absolute_difference_in_changes_between_members_as_percent_of_their_mean_size": 3.3}, "LDA against r²SCAN+rVV10": {"on_each_member's_sign": {"agree": 3, "disagree": 0}, "on_each_pair's_order": {"agree": 2, "disagree": 0, "too_close_to_tell": 1}, "mean_difference": -2.67, "mean_absolute_difference_as_percent_of_the_mean_size": 43.2, "mean_absolute_difference_in_changes_between_members_as_percent_of_their_mean_size": 26.2}, "HSE06 against r²SCAN+rVV10": {"on_each_member's_sign": {"agree": 3, "disagree": 0}, "on_each_pair's_order": {"agree": 2, "disagree": 0, "too_close_to_tell": 1}, "mean_difference": -18.7, "mean_absolute_difference_as_percent_of_the_mean_size": 303.2, "mean_absolute_difference_in_changes_between_members_as_percent_of_their_mean_size": 31.1}}}, {"quantity": "the tetragonal (P4₂/nmc) phase's energy over that of the polar phase in the film's named orientation, in meV per formula unit", "methods_and_checks": ["DFT, from structures that the learned potential PET-MAD proposed. Each semilocal functional has its own relaxations, and any other method is a single point on those of r²SCAN+rVV10. A film is a bulk cell, strained from its own composition's stress-free polar phase. This phase takes its lowest orientation on that plane in r²SCAN+rVV10, while the polar one that it's set against isn't turned. The other methods mostly keep that orientation, which needn't be their lowest. The nearest checks against measurements follow, for r²SCAN+rVV10. The tetragonal phase's energy over the monoclinic's at 0 K, against the heats of that change in hot HfO2 and ZrO2: 28% too high on 2 values (mark 30%); the change is 98% off. This missed our marks. Whether the dopants with which one lab found a high remanent polarisation (Y, La, Sr, Ba, Nd, Sm and Er) favour polar over monoclinic HfO2, at 6.25%, more than those with a low one (Al, Ga, In, Mg, Co and Ni): 42 of 42 pairs go the right way. This met our marks. The order within either group wasn't tested. Which way HfO2's phases move with more Y, Sr, Ba, Mg or Ce, against experiment: 5 of 6 go the right way. This met our marks. The wrong one is Mg's."], "members": [{"member": "Hf0.5Zr0.5O2", "note": "Its own record lists a doubt. In r²SCAN, the tetragonal phase distorted past our own limits for counting it as that phase.", "r²SCAN+rVV10": 22.4, "PBEsol": 19.4, "LDA": 9.1, "HSE06": 20.8}, {"member": "HfO2", "note": "Its own record lists a doubt. The cell that is listed as tetragonal is so only on average. It has distorted with the cell's own period, and only 23% of the Hf and Zr that could have eight bonds keep them. An undistorted tetragonal phase would lie higher. In r²SCAN, the tetragonal phase distorted past our own limits for counting it as that phase. In PBEsol, the tetragonal phase distorted past our own limits for counting it as that phase.", "r²SCAN+rVV10": 34.5, "LDA": 25.2, "HSE06": 24.5}, {"member": "ZrO2", "r²SCAN+rVV10": 1.7, "r²SCAN": 5.4, "PBEsol": 0.4, "LDA": -14.6, "HSE06": 4.7}], "agreement": {"margin": 2.0, "all methods": {"on_each_member's_sign": {"agree": 2, "disagree": 1}, "on_each_pair's_order": {"agree": 3, "disagree": 0}}, "LDA against r²SCAN+rVV10": {"on_each_member's_sign": {"agree": 2, "disagree": 0, "too_close_to_tell": 1}, "on_each_pair's_order": {"agree": 3, "disagree": 0}, "mean_difference": -13.0, "mean_absolute_difference_as_percent_of_the_mean_size": 66.4, "mean_absolute_difference_in_changes_between_members_as_percent_of_their_mean_size": 21.3}, "HSE06 against r²SCAN+rVV10": {"on_each_member's_sign": {"agree": 2, "disagree": 0, "too_close_to_tell": 1}, "on_each_pair's_order": {"agree": 3, "disagree": 0}, "mean_difference": -2.87, "mean_absolute_difference_as_percent_of_the_mean_size": 24.9, "mean_absolute_difference_in_changes_between_members_as_percent_of_their_mean_size": 39.6}, "PBEsol against r²SCAN+rVV10": {"on_each_member's_sign": {"agree": 1, "disagree": 0, "too_close_to_tell": 1}, "on_each_pair's_order": {"agree": 1, "disagree": 0}, "mean_difference": -2.15, "mean_absolute_difference_as_percent_of_the_mean_size": 17.8, "mean_absolute_difference_in_changes_between_members_as_percent_of_their_mean_size": 8.2}}}, {"quantity": "the best-oriented polar phase's energy over that of the polar phase in the film's named orientation, in meV per formula unit", "methods_and_checks": ["DFT, from structures that the learned potential PET-MAD proposed. Each semilocal functional has its own relaxations, and any other method is a single point on those of r²SCAN+rVV10. A film is a bulk cell, strained from its own composition's stress-free polar phase. This phase takes its lowest orientation on that plane in r²SCAN+rVV10, while the polar one that it's set against isn't turned. The other methods mostly keep that orientation, which needn't be their lowest. The nearest checks against measurements follow, for r²SCAN+rVV10. The tetragonal phase's energy over the monoclinic's at 0 K, against the heats of that change in hot HfO2 and ZrO2: 28% too high on 2 values (mark 30%); the change is 98% off. This missed our marks. Whether the dopants with which one lab found a high remanent polarisation (Y, La, Sr, Ba, Nd, Sm and Er) favour polar over monoclinic HfO2, at 6.25%, more than those with a low one (Al, Ga, In, Mg, Co and Ni): 42 of 42 pairs go the right way. This met our marks. The order within either group wasn't tested. Which way HfO2's phases move with more Y, Sr, Ba, Mg or Ce, against experiment: 5 of 6 go the right way. This met our marks. The wrong one is Mg's."], "members": [{"member": "Hf0.5Zr0.5O2", "r²SCAN+rVV10": 0.0, "r²SCAN": 0.0, "PBEsol": 0.0, "LDA": 0.0, "HSE06": 0.0}, {"member": "HfO2", "r²SCAN+rVV10": 0.0, "r²SCAN": 0.0, "PBEsol": 0.0, "LDA": 0.0, "HSE06": 0.0}, {"member": "ZrO2", "r²SCAN+rVV10": 0.0, "r²SCAN": 0.0, "PBEsol": 0.0, "LDA": 0.0, "HSE06": 0.0}], "agreement": {"margin": 2.0, "all methods": {"on_each_member's_sign": {"agree": 0, "disagree": 0, "too_close_to_tell": 3}, "on_each_pair's_order": {"agree": 0, "disagree": 0, "too_close_to_tell": 3}}, "r²SCAN against r²SCAN+rVV10": {"on_each_member's_sign": {"agree": 0, "disagree": 0, "too_close_to_tell": 3}, "on_each_pair's_order": {"agree": 0, "disagree": 0, "too_close_to_tell": 3}, "mean_difference": 0.0, "mean_absolute_difference_as_percent_of_the_mean_size": null, "mean_absolute_difference_in_changes_between_members_as_percent_of_their_mean_size": null}, "PBEsol against r²SCAN+rVV10": {"on_each_member's_sign": {"agree": 0, "disagree": 0, "too_close_to_tell": 3}, "on_each_pair's_order": {"agree": 0, "disagree": 0, "too_close_to_tell": 3}, "mean_difference": 0.0, "mean_absolute_difference_as_percent_of_the_mean_size": null, "mean_absolute_difference_in_changes_between_members_as_percent_of_their_mean_size": null}, "LDA against r²SCAN+rVV10": {"on_each_member's_sign": {"agree": 0, "disagree": 0, "too_close_to_tell": 3}, "on_each_pair's_order": {"agree": 0, "disagree": 0, "too_close_to_tell": 3}, "mean_difference": 0.0, "mean_absolute_difference_as_percent_of_the_mean_size": null, "mean_absolute_difference_in_changes_between_members_as_percent_of_their_mean_size": null}, "HSE06 against r²SCAN+rVV10": {"on_each_member's_sign": {"agree": 0, "disagree": 0, "too_close_to_tell": 3}, "on_each_pair's_order": {"agree": 0, "disagree": 0, "too_close_to_tell": 3}, "mean_difference": 0.0, "mean_absolute_difference_as_percent_of_the_mean_size": null, "mean_absolute_difference_in_changes_between_members_as_percent_of_their_mean_size": null}}}, {"quantity": "the polar phase's gap, in eV", "methods_and_checks": ["DFT, from structures that the learned potential PET-MAD proposed. Each semilocal functional has its own relaxations, and any other method is a single point on those of r²SCAN+rVV10. A film is a bulk cell, strained from its own composition's stress-free polar phase. The gap counts a defect's level. The nearest checks against measurements follow. The HSE06 gap, against a film of Hf0.5Zr0.5O2: 6% too high on 1 value (mark 10%). This met our marks."], "members": [{"member": "Hf0.5Zr0.5O2", "r²SCAN+rVV10": 3.99, "r²SCAN": 4.02, "PBEsol": 3.5, "LDA": 3.48, "HSE06": 5.06}, {"member": "HfO2", "r²SCAN+rVV10": 4.01, "r²SCAN": 4.06, "PBEsol": 3.52, "LDA": 3.5, "HSE06": 5.08}, {"member": "ZrO2", "r²SCAN+rVV10": 3.88, "r²SCAN": 3.91, "PBEsol": 3.41, "LDA": 3.4, "HSE06": 4.94}], "agreement": {"margin": 0.03, "all methods": {"on_each_member's_sign": {"agree": 3, "disagree": 0}, "on_each_pair's_order": {"agree": 2, "disagree": 0, "too_close_to_tell": 1}}, "r²SCAN against r²SCAN+rVV10": {"on_each_member's_sign": {"agree": 3, "disagree": 0}, "on_each_pair's_order": {"agree": 2, "disagree": 0, "too_close_to_tell": 1}, "mean_difference": 0.0367, "mean_absolute_difference_as_percent_of_the_mean_size": 0.9, "mean_absolute_difference_in_changes_between_members_as_percent_of_their_mean_size": 15.4}, "PBEsol against r²SCAN+rVV10": {"on_each_member's_sign": {"agree": 3, "disagree": 0}, "on_each_pair's_order": {"agree": 2, "disagree": 0, "too_close_to_tell": 1}, "mean_difference": -0.483, "mean_absolute_difference_as_percent_of_the_mean_size": 12.2, "mean_absolute_difference_in_changes_between_members_as_percent_of_their_mean_size": 15.4}, "LDA against r²SCAN+rVV10": {"on_each_member's_sign": {"agree": 3, "disagree": 0}, "on_each_pair's_order": {"agree": 2, "disagree": 0, "too_close_to_tell": 1}, "mean_difference": -0.5, "mean_absolute_difference_as_percent_of_the_mean_size": 12.6, "mean_absolute_difference_in_changes_between_members_as_percent_of_their_mean_size": 23.1}, "HSE06 against r²SCAN+rVV10": {"on_each_member's_sign": {"agree": 3, "disagree": 0}, "on_each_pair's_order": {"agree": 2, "disagree": 0, "too_close_to_tell": 1}, "mean_difference": 1.07, "mean_absolute_difference_as_percent_of_the_mean_size": 26.9, "mean_absolute_difference_in_changes_between_members_as_percent_of_their_mean_size": 7.7}}}, {"quantity": "the barrier to uniform reversal by the tetragonal structure, in meV per formula unit", "methods_and_checks": ["DFT, from structures that the learned potential PET-MAD proposed. Each semilocal functional has its own relaxations, and any other method is a single point on those of r²SCAN+rVV10. A film is a bulk cell, strained from its own composition's stress-free polar phase. A barrier is its top over the starting state, so it leaves out the larger climb from any lower structure on the way. Barriers have no measured values. The nearest checks against measurements follow, for r²SCAN+rVV10. The steepest slope of a uniform reversal's energy against its polarisation, on the route where it's least, against the coercive fields along c of (111) HfO2 films with Ce, Y or Zr: 7.7 times as large on 5 values (mark 50%). This missed our marks. Films switch by nuclei and moving walls."], "members": [{"member": "Hf0.5Zr0.5O2", "r²SCAN+rVV10": 62.2, "r²SCAN": 59.9, "PBEsol": 54.2, "LDA": 48.7, "HSE06": 55.2}, {"member": "HfO2", "r²SCAN+rVV10": 78.3, "r²SCAN": 75.0, "PBEsol": 68.6, "LDA": 68.2, "HSE06": 68.5}, {"member": "ZrO2", "note": "No value, as the reversed state relaxed to a structure nearer to the tetragonal phase."}], "agreement": {"margin": 2.0, "all methods": {"on_each_member's_sign": {"agree": 2, "disagree": 0}, "on_each_pair's_order": {"agree": 1, "disagree": 0}}, "r²SCAN against r²SCAN+rVV10": {"on_each_member's_sign": {"agree": 2, "disagree": 0}, "on_each_pair's_order": {"agree": 1, "disagree": 0}, "mean_difference": -2.8, "mean_absolute_difference_as_percent_of_the_mean_size": 4.0, "mean_absolute_difference_in_changes_between_members_as_percent_of_their_mean_size": 6.2}, "PBEsol against r²SCAN+rVV10": {"on_each_member's_sign": {"agree": 2, "disagree": 0}, "on_each_pair's_order": {"agree": 1, "disagree": 0}, "mean_difference": -8.85, "mean_absolute_difference_as_percent_of_the_mean_size": 12.6, "mean_absolute_difference_in_changes_between_members_as_percent_of_their_mean_size": 10.6}, "LDA against r²SCAN+rVV10": {"on_each_member's_sign": {"agree": 2, "disagree": 0}, "on_each_pair's_order": {"agree": 1, "disagree": 0}, "mean_difference": -11.8, "mean_absolute_difference_as_percent_of_the_mean_size": 16.8, "mean_absolute_difference_in_changes_between_members_as_percent_of_their_mean_size": 21.1}, "HSE06 against r²SCAN+rVV10": {"on_each_member's_sign": {"agree": 2, "disagree": 0}, "on_each_pair's_order": {"agree": 1, "disagree": 0}, "mean_difference": -8.4, "mean_absolute_difference_as_percent_of_the_mean_size": 12.0, "mean_absolute_difference_in_changes_between_members_as_percent_of_their_mean_size": 17.4}}}, {"quantity": "the barrier to uniform reversal across the cation planes, in meV per formula unit", "methods_and_checks": ["DFT, from structures that the learned potential PET-MAD proposed. Each semilocal functional has its own relaxations, and any other method is a single point on those of r²SCAN+rVV10. A film is a bulk cell, strained from its own composition's stress-free polar phase. A barrier is its top over the starting state, so it leaves out the larger climb from any lower structure on the way. Barriers have no measured values. The nearest checks against measurements follow, for r²SCAN+rVV10. The steepest slope of a uniform reversal's energy against its polarisation, on the route where it's least, against the coercive fields along c of (111) HfO2 films with Ce, Y or Zr: 7.7 times as large on 5 values (mark 50%). This missed our marks. Films switch by nuclei and moving walls."], "members": [{"member": "Hf0.5Zr0.5O2", "r²SCAN+rVV10": 135.5, "r²SCAN": 144.3, "PBEsol": 137.3, "LDA": 136.8, "HSE06": 160.4}, {"member": "HfO2", "r²SCAN+rVV10": 151.5, "r²SCAN": 160.8, "PBEsol": 151.4, "LDA": 151.6, "HSE06": 173.4}, {"member": "ZrO2", "r²SCAN+rVV10": 122.0, "r²SCAN": 131.2, "PBEsol": 124.9, "LDA": 125.9, "HSE06": 148.3}], "agreement": {"margin": 2.0, "all methods": {"on_each_member's_sign": {"agree": 3, "disagree": 0}, "on_each_pair's_order": {"agree": 3, "disagree": 0}}, "r²SCAN against r²SCAN+rVV10": {"on_each_member's_sign": {"agree": 3, "disagree": 0}, "on_each_pair's_order": {"agree": 3, "disagree": 0}, "mean_difference": 9.1, "mean_absolute_difference_as_percent_of_the_mean_size": 6.7, "mean_absolute_difference_in_changes_between_members_as_percent_of_their_mean_size": 1.7}, "PBEsol against r²SCAN+rVV10": {"on_each_member's_sign": {"agree": 3, "disagree": 0}, "on_each_pair's_order": {"agree": 3, "disagree": 0}, "mean_difference": 1.53, "mean_absolute_difference_as_percent_of_the_mean_size": 1.2, "mean_absolute_difference_in_changes_between_members_as_percent_of_their_mean_size": 10.2}, "LDA against r²SCAN+rVV10": {"on_each_member's_sign": {"agree": 3, "disagree": 0}, "on_each_pair's_order": {"agree": 3, "disagree": 0}, "mean_difference": 1.77, "mean_absolute_difference_as_percent_of_the_mean_size": 1.3, "mean_absolute_difference_in_changes_between_members_as_percent_of_their_mean_size": 12.9}, "HSE06 against r²SCAN+rVV10": {"on_each_member's_sign": {"agree": 3, "disagree": 0}, "on_each_pair's_order": {"agree": 3, "disagree": 0}, "mean_difference": 24.4, "mean_absolute_difference_as_percent_of_the_mean_size": 17.9, "mean_absolute_difference_in_changes_between_members_as_percent_of_their_mean_size": 14.9}}}, {"quantity": "the barrier on the lowest free path found, in meV per formula unit", "methods_and_checks": ["DFT, from structures that the learned potential PET-MAD proposed. Each semilocal functional has its own relaxations, and any other method is a single point on those of r²SCAN+rVV10. A film is a bulk cell, strained from its own composition's stress-free polar phase. A barrier is its top over the starting state, so it leaves out the larger climb from any lower structure on the way. On a free path the rows of atoms needn't reverse in step, so its barrier depends on the cell's size. The main method is r²SCAN+rVV10. The other methods have only the saddle that is highest in the main one. Barriers have no measured values. The nearest checks against measurements follow, for r²SCAN+rVV10. The steepest slope of a uniform reversal's energy against its polarisation, on the route where it's least, against the coercive fields along c of (111) HfO2 films with Ce, Y or Zr: 7.7 times as large on 5 values (mark 50%). This missed our marks. Films switch by nuclei and moving walls."], "members": [{"member": "Hf0.5Zr0.5O2", "r²SCAN+rVV10": 34.0, "r²SCAN": 39.3, "PBEsol": 36.1, "LDA": 34.7, "HSE06": 45.2}, {"member": "HfO2", "r²SCAN+rVV10": 39.5, "r²SCAN": 33.5, "PBEsol": 31.5, "LDA": 39.0, "HSE06": 33.0}, {"member": "ZrO2", "note": "Not every route had a reversed state to search towards.", "r²SCAN+rVV10": 31.0, "r²SCAN": 30.5, "PBEsol": 28.8, "LDA": 32.0, "HSE06": 32.3}], "agreement": {"margin": 2.0, "all methods": {"on_each_member's_sign": {"agree": 3, "disagree": 0}, "on_each_pair's_order": {"agree": 1, "disagree": 1, "too_close_to_tell": 1}}, "r²SCAN against r²SCAN+rVV10": {"on_each_member's_sign": {"agree": 3, "disagree": 0}, "on_each_pair's_order": {"agree": 2, "disagree": 1}, "mean_difference": -0.4, "mean_absolute_difference_as_percent_of_the_mean_size": 11.3, "mean_absolute_difference_in_changes_between_members_as_percent_of_their_mean_size": 132.9}, "PBEsol against r²SCAN+rVV10": {"on_each_member's_sign": {"agree": 3, "disagree": 0}, "on_each_pair's_order": {"agree": 2, "disagree": 1}, "mean_difference": -2.7, "mean_absolute_difference_as_percent_of_the_mean_size": 11.8, "mean_absolute_difference_in_changes_between_members_as_percent_of_their_mean_size": 118.8}, "LDA against r²SCAN+rVV10": {"on_each_member's_sign": {"agree": 3, "disagree": 0}, "on_each_pair's_order": {"agree": 3, "disagree": 0}, "mean_difference": 0.4, "mean_absolute_difference_as_percent_of_the_mean_size": 2.1, "mean_absolute_difference_in_changes_between_members_as_percent_of_their_mean_size": 17.6}, "HSE06 against r²SCAN+rVV10": {"on_each_member's_sign": {"agree": 3, "disagree": 0}, "on_each_pair's_order": {"agree": 1, "disagree": 1, "too_close_to_tell": 1}, "mean_difference": 2.0, "mean_absolute_difference_as_percent_of_the_mean_size": 18.2, "mean_absolute_difference_in_changes_between_members_as_percent_of_their_mean_size": 208.2}}}, {"quantity": "the polarisation that reverses by the tetragonal structure, in μC/cm²", "methods_and_checks": ["DFT, from structures that the learned potential PET-MAD proposed. Each semilocal functional has its own relaxations, and any other method is a single point on those of r²SCAN+rVV10. A film is a bulk cell, strained from its own composition's stress-free polar phase. The nearest checks against measurements follow, for r²SCAN+rVV10. The polarisation by the tetragonal route, against spontaneous ones inferred from Y-doped HfO2 films: 12% off on 3 values (mark 20%). This met our marks. That polarisation, against √3 times the remanent one of (111) HfO2 films with Ce, Y or Zr: 2.1 times as large on 5 values (mark 20%); the changes are 46% off; 2 of 2 go the right way. This missed our marks. A remanent value counts only the part of a film that is polar and switches."], "members": [{"member": "Hf0.5Zr0.5O2", "r²SCAN+rVV10": 49.2, "r²SCAN": 47.8, "PBEsol": 49.3, "LDA": 49.3}, {"member": "HfO2", "r²SCAN+rVV10": 50.3, "r²SCAN": 48.7, "PBEsol": 50.4, "LDA": 51.8}, {"member": "ZrO2", "note": "No value, as the reversed state relaxed to a structure nearer to the tetragonal phase."}], "agreement": {"margin": 0.3, "all methods": {"on_each_member's_sign": {"agree": 2, "disagree": 0}, "on_each_pair's_order": {"agree": 1, "disagree": 0}}, "r²SCAN against r²SCAN+rVV10": {"on_each_member's_sign": {"agree": 2, "disagree": 0}, "on_each_pair's_order": {"agree": 1, "disagree": 0}, "mean_difference": -1.5, "mean_absolute_difference_as_percent_of_the_mean_size": 3.0, "mean_absolute_difference_in_changes_between_members_as_percent_of_their_mean_size": 18.2}, "PBEsol against r²SCAN+rVV10": {"on_each_member's_sign": {"agree": 2, "disagree": 0}, "on_each_pair's_order": {"agree": 1, "disagree": 0}, "mean_difference": 0.1, "mean_absolute_difference_as_percent_of_the_mean_size": 0.2, "mean_absolute_difference_in_changes_between_members_as_percent_of_their_mean_size": 0.0}, "LDA against r²SCAN+rVV10": {"on_each_member's_sign": {"agree": 2, "disagree": 0}, "on_each_pair's_order": {"agree": 1, "disagree": 0}, "mean_difference": 0.8, "mean_absolute_difference_as_percent_of_the_mean_size": 1.6, "mean_absolute_difference_in_changes_between_members_as_percent_of_their_mean_size": 127.3}}}, {"quantity": "the polarisation that reverses across the cation planes, in μC/cm²", "methods_and_checks": ["DFT, from structures that the learned potential PET-MAD proposed. Each semilocal functional has its own relaxations, and any other method is a single point on those of r²SCAN+rVV10. A film is a bulk cell, strained from its own composition's stress-free polar phase. The nearest checks against measurements follow, for r²SCAN+rVV10. The polarisation by the tetragonal route, against spontaneous ones inferred from Y-doped HfO2 films: 12% off on 3 values (mark 20%). This met our marks. That polarisation, against √3 times the remanent one of (111) HfO2 films with Ce, Y or Zr: 2.1 times as large on 5 values (mark 20%); the changes are 46% off; 2 of 2 go the right way. This missed our marks. A remanent value counts only the part of a film that is polar and switches."], "members": [{"member": "Hf0.5Zr0.5O2", "r²SCAN+rVV10": 64.7, "r²SCAN": 65.9, "PBEsol": 65.3, "LDA": 65.6}, {"member": "HfO2", "r²SCAN+rVV10": 65.7, "r²SCAN": 67.0, "PBEsol": 66.1, "LDA": 66.2}, {"member": "ZrO2", "r²SCAN+rVV10": 64.5, "r²SCAN": 65.7, "PBEsol": 65.2, "LDA": 65.9}], "agreement": {"margin": 0.3, "all methods": {"on_each_member's_sign": {"agree": 3, "disagree": 0}, "on_each_pair's_order": {"agree": 1, "disagree": 0, "too_close_to_tell": 2}}, "r²SCAN against r²SCAN+rVV10": {"on_each_member's_sign": {"agree": 3, "disagree": 0}, "on_each_pair's_order": {"agree": 2, "disagree": 0, "too_close_to_tell": 1}, "mean_difference": 1.23, "mean_absolute_difference_as_percent_of_the_mean_size": 1.9, "mean_absolute_difference_in_changes_between_members_as_percent_of_their_mean_size": 8.3}, "PBEsol against r²SCAN+rVV10": {"on_each_member's_sign": {"agree": 3, "disagree": 0}, "on_each_pair's_order": {"agree": 2, "disagree": 0, "too_close_to_tell": 1}, "mean_difference": 0.567, "mean_absolute_difference_as_percent_of_the_mean_size": 0.9, "mean_absolute_difference_in_changes_between_members_as_percent_of_their_mean_size": 25.0}, "LDA against r²SCAN+rVV10": {"on_each_member's_sign": {"agree": 3, "disagree": 0}, "on_each_pair's_order": {"agree": 1, "disagree": 0, "too_close_to_tell": 2}, "mean_difference": 0.933, "mean_absolute_difference_as_percent_of_the_mean_size": 1.4, "mean_absolute_difference_in_changes_between_members_as_percent_of_their_mean_size": 75.0}}}]}